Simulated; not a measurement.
{"formula": "LaRhIrGa2", "space_group": "I-4m2", "property": "Bader charges", "method": {"name": "r²SCAN, with Bader's analysis of the density", "program": "our DFT code", "known_error": "In our tests on over 100 crystals, our DFT code's and VASP's mean charges of an element differed by 0.01 e in the median, and by about 0.3 e at most, in perchlorates, where our DFT code's match a calculation with all the electrons."}, "notes": ["A Bader charge is not an oxidation state: in a salt it's usually smaller, and in an alloy it also counts how the atoms share the space.", "Our own script averages the atoms' charges, and gives any maximum of the density on a bond between two like atoms of a non-metal or metalloid to those atoms.", "Electrons between the atoms, as in an electride, count as an atom's unless the density has a maximum there.", "The values leave out spin–orbit coupling."], "values": {"mean_charges_e": {"La": 1.62, "Rh": -0.73, "Ir": -1.17, "Ga": 0.14}, "mean_basin_volumes_Å3": {"La": 21.2, "Rh": 19.6, "Ir": 22.7, "Ga": 15.3}}, "structure": {"cell": {"a": 4.311, "c": 10.13}, "sites": [["La", "2a", 0, 0, 0], ["Rh", "2c", 0, 0.5, 0.25], ["Ir", "2d", 0, 0.5, 0.75], ["Ga", "4e", 0, 0, 0.3689]], "relaxed_in": "r²SCAN", "starting_structure": "a calculated one from the Alexandria database"}, "ground_state": {"method": "r²SCAN", "program": "our DFT code", "energy_above_hull_meV_per_atom": 0, "magnetic_order": "none"}, "run_times": {"this_property": ["Our DFT code, r²SCAN single point with Bader charges (5 atoms, 972 k-points): 26 s on 4 vCPUs (AMD EPYC)."]}}